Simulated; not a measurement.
{"what": "The passage of one Sn atom through monolayer 1H-MoS₂ with no defect.", "series": ["Metals through monolayer 1H-MoS₂ with no defect (the metal changes)", "Sn through openings in monolayer 1H-MoS₂ (the opening changes)", "Sn through sheets with no defect (the sheet changes)"], "method": "Plane-wave PAW DFT in our DFT code, with a smooth cutoff about 450 eV, Gaussian smearing of 0.01 eV, a dipole correction and a search for lower electronic states at each minimum and top. Structures, and every value that names no other method, are from r²SCAN+rVV10 on Γ alone, at its own lattice constant. The values of HSE06+rVV10, rev-vdW-DF2, RPBE are single points at those structures, and not their own minima or saddles. HSE06's rVV10 has our DFT code's own fitted damping. RPBE has no dispersion. Each value under energies includes the change that r²SCAN+rVV10 gave on a Γ-centred 3×3 k-mesh. The periodic cell is neutral, with one guest, and the sheet free-standing, with no substrate, metal film or field. Energies are static, with no zero-point or thermal terms, and with collinear spin and no spin–orbit coupling.", "search": "The learned potential PET-MAD-S 1.6 proposed the structures: it dropped the atom on up to ten spots of each face (or of one, where they're alike) and put it at 16 random places in the sheet, all within 2.4 Å of the cell's middle, and relaxed 10 ways through, of which 3 had their minima relaxed in DFT. The minima and tops given here were then relaxed in r²SCAN+rVV10, with every atom free and the cell fixed, the tops by a climbing elastic band. The atom was also dropped on any of the usual sites that those lacked in r²SCAN+rVV10 itself. The path is the lowest over all those hops, which may be joined through copies by symmetry. Hops that looked far lower than the highest weren't climbed. No path was tried on which the atom stays behind in place of one of the sheet's, so a lower route may exist.", "lab_check": "The barriers are unchecked, as we found no measured one for a metal's passage through a known opening. Against related measurements, mostly on supported sheets or bulk crystals, r²SCAN+rVV10 missed two of our marks. Taking a top under the free atom's energy plus 0.3 eV as passable, it gave 4 of 5 reported outcomes (3 of them inferred with DFT's help), but not the only one that was blocked, Au at bilayer silica. For K on graphene it gave a binding 46% (0.46 eV) stronger, and a height just over 7% lower, than those on graphite, against marks of 25% and 7%. It met our marks on 6 bond lengths in graphene's holes (1.2% off on average; 4 are EXAFS fits of N-doped carbon powders) and on adatoms' sites and magnetism (5 of 6 right, but not Co's site).", "known_errors": "The search can miss a lower path or minimum. A second one, with other random starts and twice the effort, moved 5 of 58 random cases' barriers by over 0.1 eV: one down by 0.4 eV (53%), and four up by 8 to 14%. Another learned potential led DFT to a barrier over 0.1 eV lower in 2 of 27 (by 4 to 5%), and to such a deeper minimum in 1 of 28 (by 7% of its binding). Cells about twice as large moved 10 barriers by 0.05 eV on average (1.5% of their mean, but 45% of the smallest), and their binding energies by up to 7%, though the cases that depend most on the k-mesh weren't among them. In 4 cases VASP, on the same structures, differed by up to 0.02 eV in the barrier (at most 8%) and up to 0.13 eV in the binding energy (29% of that one).", "definitions": "A minimum counts if the guest has pulled none of the sheet's atoms from its place, or else only where no other was found. A landing is the lowest such one that an atom dropped from that side relaxed into, which can lie within the sheet, or at which the proposed paths stopped at over 2.1 Å from the middle on that side, if the way from there has the same top. A barrier is the path's top over that landing, so it leaves out the energy to get away again afterwards. The binding energy is the free atom's and the empty sheet's, less that of the deepest minimum that counts, which needn't lie on the path. A height is over the sheet's middle plane, as that lies about the atom. The solid metal is β-Sn.", "empty_sheet": {"cell": "Mo27S54", "unstrained_lattice_constant_A": 3.172, "faces_are_alike": true, "widest_straight_channel_radius_to_the_nuclei_A": 1.83, "cell_moment_muB": {"r²SCAN+rVV10": 0.0, "HSE06+rVV10": 0.0, "rev-vdW-DF2": 0.0, "RPBE": 0.0}, "highest_filled_and_lowest_empty_level_from_the_upper_vacuum_eV": {"r²SCAN+rVV10": [-6.17, -4.39], "HSE06+rVV10": [-6.45, -4.27]}}, "free_atom_moment_muB": {"r²SCAN+rVV10": 2.0, "HSE06+rVV10": 2.0, "rev-vdW-DF2": 2.0, "RPBE": 2.0}, "outcome": "In r²SCAN+rVV10 the cell's moment is 2 μB at the upper landing and 0 at the top, so the barrier assumes that the spin changes freely on the way.", "energies": {"barrier_from_above_eV": {"r²SCAN+rVV10": 6.22, "HSE06+rVV10": 5.64, "rev-vdW-DF2": 6.2, "RPBE": 6.56}, "binding_energy_eV": {"r²SCAN+rVV10": 1.19, "HSE06+rVV10": 1.15, "rev-vdW-DF2": 1.21, "RPBE": 0.63}, "top_over_the_free_atom_eV": {"r²SCAN+rVV10": 5.03, "HSE06+rVV10": 4.49, "rev-vdW-DF2": 4.99, "RPBE": 5.93}, "deepest_minimum_over_the_solid_metal_eV": {"r²SCAN+rVV10": 2.2}, "top_over_the_solid_metal_eV": {"r²SCAN+rVV10": 8.42}}, "agreement": {"barrier_from_above": "The 4 functionals span 0.92 eV (15% of r²SCAN+rVV10's value), and agree on the sign.", "binding_energy": "The 4 functionals span 0.58 eV (49% of r²SCAN+rVV10's value), and agree on the sign.", "top_over_the_free_atom": "The 4 functionals span 1.44 eV (29% of r²SCAN+rVV10's value), and agree on the sign."}, "rates": {"about": "log₁₀ of the passages a second of an atom at the upper landing, by Arrhenius's law with an assumed, and not calculated, attempt frequency of 10¹³ per second. It leaves out getting away on the far side, and the atom's leaving by easier ways.", "at_100_C": {"r²SCAN+rVV10": -71.0, "HSE06+rVV10": -63.2, "rev-vdW-DF2": -70.7, "RPBE": -75.6, "spread_in_decades": 12.4}, "at_400_C": {"r²SCAN+rVV10": -33.6, "HSE06+rVV10": -29.2, "rev-vdW-DF2": -33.4, "RPBE": -36.1, "spread_in_decades": 6.9}}, "landing_from_above": {"height_A": 4.07, "nearest_neighbours_A": {"S": [2.52]}, "guest_hirshfeld_moment_muB": 1.28, "guest_bader_charge_e": 0.36, "largest_move_of_a_sheet_atom_A": 0.03, "cell_moment_muB": {"r²SCAN+rVV10": 2.0, "HSE06+rVV10": 2.0, "rev-vdW-DF2": 2.0, "RPBE": 2.0}, "highest_filled_and_lowest_empty_level_from_the_upper_vacuum_eV": {"r²SCAN+rVV10": [-4.8, -4.25], "HSE06+rVV10": [-4.94, -4.12]}}, "top_of_the_path": {"height_A": 1.11, "nearest_neighbours_A": {"S": [2.28, 2.47], "Mo": [2.49, 2.75, 3.0]}, "guest_hirshfeld_moment_muB": 0.0, "guest_bader_charge_e": 0.97, "sheet_bonds_opened": ["Mo–S from 2.40 to 4.51 Å", "Mo–S from 2.40 to 3.32 Å"], "sheet_bonds_made": ["Mo–S from 3.98 to 2.63 Å", "Mo–S from 3.98 to 2.72 Å"], "largest_move_of_a_sheet_atom_A": 1.31, "cell_moment_muB": {"r²SCAN+rVV10": 0.0, "HSE06+rVV10": 0.0, "rev-vdW-DF2": 0.0, "RPBE": 0.0}, "highest_filled_and_lowest_empty_level_from_the_upper_vacuum_eV": {"r²SCAN+rVV10": [-5.27, -4.57], "HSE06+rVV10": [-5.52, -4.48]}, "energy_of_bending_the_sheet_alone_eV": 8.24}, "path": {"about": "From above to below, in r²SCAN+rVV10, without the finer mesh. Energies count from the landing from above, and the images' include the smearing's entropy.", "steps": [{"minimum_eV": 0.0, "height_A": 4.07, "nearest_neighbours_A": {"S": [2.52]}}, {"hop": "climbed", "top_eV": 6.19, "images_height_A": [4.07, 3.97, 3.46, 2.87, 2.18, 1.56, 1.11, 0.46, 0.0], "images_eV": [0.0, 0.06, 0.66, 1.23, 3.84, 5.1, 6.19, 5.56, 5.37], "images_cell_moment_muB": [2.0, 2.0, 2.0, 0.0, 0.0, 0.0, 0.0, 0.0, 0.0]}, {"minimum_eV": 5.37, "height_A": 0.0, "nearest_neighbours_A": {"S": [2.35, 2.35], "Mo": [2.44, 2.73, 2.73]}}, {"hop": "climbed", "top_eV": 6.19, "images_height_A": [0.0, -0.32, -0.63, -1.11, -1.68, -2.55, -3.4, -3.93, -4.07], "images_eV": [5.37, 5.47, 5.71, 6.19, 4.74, 2.42, 0.71, 0.09, 0.0], "images_cell_moment_muB": [0.0, 0.0, 0.0, 0.0, 0.0, 0.0, 2.0, 2.0, 2.0]}, {"minimum_eV": 0.0, "height_A": -4.07, "nearest_neighbours_A": {"S": [2.52]}}], "higher_paths_tops_eV": [6.83, 7.01]}, "structures": {"about": "Cartesian positions in Å, from r²SCAN+rVV10, of the guest and of 24 of the sheet's atoms about its way.", "cell": [[14.276, 8.242, 0.0], [-14.276, 8.242, 0.0], [0.0, 0.0, 17.0]], "empty": ["Mo 3.17 1.83 0.00", "S -3.17 3.66 1.56", "S -3.17 3.66 -1.56", "Mo 0.00 1.83 0.00", "S 1.59 0.92 1.56", "S 1.59 0.92 -1.56", "Mo -1.59 4.58 0.00", "S 0.00 3.66 1.56", "S 0.00 3.66 -1.56", "Mo 1.59 4.58 0.00", "S 3.17 3.66 1.56", "S 3.17 3.66 -1.56", "Mo 0.00 -3.66 0.00", "Mo -1.59 -0.92 0.00", "S 0.00 -1.83 1.56", "S 0.00 -1.83 -1.56", "Mo 1.59 -0.92 0.00", "S 3.17 -1.83 1.56", "S 3.17 -1.83 -1.56", "S -3.17 -1.83 1.56", "S -3.17 -1.83 -1.56", "Mo -3.17 1.83 0.00", "S -1.59 0.92 1.56", "S -1.59 0.92 -1.56"], "landing_from_above": ["Sn -1.58 0.91 4.06", "Mo 3.17 1.83 0.00", "S -3.17 3.66 1.56", "S -3.18 3.67 -1.57", "Mo 0.02 1.84 -0.02", "S 1.58 0.92 1.56", "S 1.60 0.91 -1.57", "Mo -1.59 4.57 0.00", "S 0.00 3.66 1.56", "S 0.00 3.67 -1.57", "Mo 1.59 4.58 0.00", "S 3.17 3.66 1.56", "S 3.17 3.66 -1.56", "Mo 0.00 -3.66 0.00", "Mo -1.59 -0.94 -0.02", "S 0.00 -1.83 1.56", "S 0.01 -1.84 -1.57", "Mo 1.58 -0.91 0.00", "S 3.17 -1.83 1.56", "S 3.17 -1.83 -1.55", "S -3.17 -1.83 1.56", "S -3.18 -1.84 -1.57", "Mo -3.19 1.84 -0.02", "S -1.59 0.92 1.54", "S -1.59 0.92 -1.55"], "top_of_the_path": ["Sn -0.23 0.95 1.34", "Mo 3.45 1.63 -0.04", "S -3.19 3.74 1.61", "S -3.16 3.56 -1.47", "Mo 1.10 2.55 -0.04", "S 2.16 0.70 1.91", "S 1.71 0.73 -1.47", "Mo -1.62 4.67 0.00", "S 0.06 4.01 1.56", "S 0.00 3.86 -1.63", "Mo 1.53 5.00 -0.10", "S 3.02 3.63 1.38", "S 3.06 3.62 -1.58", "Mo -0.03 -3.68 0.09", "Mo -1.76 -1.06 0.28", "S 0.00 -1.97 1.76", "S -0.06 -1.78 -1.32", "Mo 1.68 -1.05 0.18", "S 3.34 -1.96 1.62", "S 3.16 -1.88 -1.51", "S -3.40 -2.03 1.68", "S -3.19 -1.82 -1.46", "Mo -3.33 1.81 0.22", "S -2.30 0.63 2.22", "S -1.59 0.90 -1.09"]}, "run_times": ["relaxation with r²SCAN+rVV10 in our DFT code (3 atoms): 6 s on 8 vCPUs (AMD EPYC).", "starting structures, relaxed by the learned potential PET-MAD-S 1.6 (81 atoms): 48 s on 4 vCPUs (AMD EPYC).", "r²SCAN+rVV10 relaxations in our DFT code, with searches for lower electronic states, 9 runs (81 to 82 atoms): 88 to 497 s each on 16 vCPUs (AMD EPYC, Intel Xeon).", "a search for resting places and paths, by the learned potential PET-MAD-S 1.6 (82 atoms): 1,817 s on 8 vCPUs (AMD EPYC).", "r²SCAN+rVV10 climbing elastic band in our DFT code, with a search for lower electronic states at its top, 5 runs (82 atoms): 1,621 to 3,736 s each on 16 vCPUs (AMD EPYC, Intel Xeon).", "single points in our DFT code, with searches for lower electronic states, by r²SCAN+rVV10, rev-vdW-DF2, RPBE, 4 runs (1 to 82 atoms): 136 to 731 s each on 16 vCPUs (AMD EPYC).", "HSE06+rVV10 single point in our DFT code, started from r²SCAN+rVV10's, with searches for lower electronic states, 4 runs (1 to 82 atoms): 23 to 77 s each on one H200.", "single points in our DFT code, with searches for lower electronic states, by r²SCAN+rVV10 (81 atoms): 257 s on 16 vCPUs (Intel Xeon).", "r²SCAN+rVV10 relaxation of the solid metal in our DFT code (2 atoms): 20 s on 8 vCPUs (AMD EPYC)."]}